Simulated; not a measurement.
{"material": "In₀.₅Ga₀.₅P/Si₀.₁₂₅Ge₀.₈₇₅ on GaAs(110)", "family": "junctions between semiconductors of different families", "design": {"substrate": "GaAs", "face": "110", "first": "In0.5Ga0.5P", "second": "Si0.125Ge0.875"}, "junction": "In₀.₅Ga₀.₅P/Si₀.₁₂₅Ge₀.₈₇₅ on GaAs(110)", "substrate": "GaAs", "face": "110", "method": "VASP. Each layer is strained to the substrate's lattice and relaxed in r²SCAN+rVV10. Its band edges are HSE06's, plus the shift that spin–orbit coupling gives the valence edge in r²SCAN. A superlattice of the two, relaxed in r²SCAN, lines them up. An alloy's conduction edge is the centre of its lowest unfolded valley. Its valence edge comes from the centre of its cell's three top levels, split again by the standard three-band formula, with its parents' calculated splitting under this strain and the cell's own strength of spin–orbit coupling.", "check_against_measurements": {"summary": "Against 14 measured junctions between families, the barrier for holes missed by 0.38 eV on average and by up to 0.75. Ten have germanium or its tin alloy as one side, six of them from one laboratory, and all ten steps came out too large in size. Only two join a III–V to a II–VI, and both came out about 0.2 eV too small. The other two, with silicon and copper chloride, came out 0.6 eV too small, and silicon-rich layers were left out of these rules after that was seen. Ten were measured on (001), where the offset depends on the interface's make-up, and all were calculated on (110). Barriers for electrons missed by 0.34 on average, their changes were no better than predicting none, and the gaps weren't scored.", "properties": {"barrier for holes": {"bar": "missed, with values 0.38 eV off on average against a bar of 0.34, though its error in a change is 0.17 where predicting no change has 0.49", "least_change_taken_as_resolved": "0.65 eV"}}, "failed": {"barrier for electrons": "an error in a change of 0.34 eV, against a bar of 0.17 and 0.33 for predicting no change"}}, "limits": "The atoms are at rest and the interfaces abrupt. Each layer is taken as coherent and uniform, whether or not it could be grown so. This method's gaps are mostly too small, by up to about 0.3 eV in cubic III–V compounds, 0.5 in cubic II–VI ones and 0.9 in ZnO, so it can close a narrow gap that is really open. Real interfaces between families mix and dope each other, which is left out. Against the centre of the top levels in cells of 256 atoms, in r²SCAN without spin–orbit coupling, an alloy's valence edge was mostly within 0.04 eV, but up to 0.12 too low in alloys of very unlike anions, whose highest, partly localised level lay up to 0.18 above it. The small cell also mixes the valleys, so the conduction edge can lie 0.3 eV above the cell's lowest level, and is then uncertain by about 0.1.", "definition": "A barrier is the step in energy that a carrier meets in passing from the first layer into the second, as the mean of the superlattice's two interfaces. For electrons it is the second layer's conduction edge less the first's, and for holes the first layer's valence edge less the second's.", "barriers_eV": {"HSE06": {"electrons": -0.257, "holes": -0.88}, "HSE06 with spin–orbit coupling": {"electrons": -0.257, "holes": -0.924}}, "alignment_as_calculated": "of type I, with both carriers in the second layer, though its smaller barrier is near enough to zero for the method's error to change the type", "first_layer": {"material": "In0.5Ga0.5P", "cell": "one special quasirandom structure of 32 atoms", "unstrained_a_by_Vegards_law_A": 5.66, "mean_strain_in_plane_percent": -0.16, "strain_along_growth_axis_percent": -0.0, "mean_tensile_stress_in_plane_GPa": -0.2, "mean_bond_lengths_A": {"Ga–P": 2.373, "In–P": 2.529}, "band_gap_eV": {"HSE06": 1.972, "HSE06 with spin–orbit coupling": 1.945}, "HSE06_valleys_above_conduction_edge_eV": {"Γ": [0.0], "X": [0.35, 0.35, 0.22], "Δ": [0.38, 0.38, 0.24], "L": [0.31, 0.3, 0.29, 0.29]}, "splitting_of_top_two_valence_bands_from_its_parents_under_this_strain_eV": 0.012, "small_cells_own_highest_level_above_the_valence_edge_eV": 0.016, "structure_before_relaxing": {"cell_A": [[7.992, 0.0, 0.0], [0.0, 11.302, 0.0], [0.0, 0.0, 8.012]], "symbols": ["In", "P", "In", "P", "Ga", "P", "In", "P", "In", "P", "In", "P", "In", "P", "Ga", "P", "Ga", "P", "In", "P", "Ga", "P", "Ga", "P", "In", "P", "Ga", "P", "Ga", "P", "Ga", "P"], "positions_A": [[0.0, 0.0, 1.002], [0.0, 1.413, 3.005], [1.998, 2.826, 3.005], [1.998, 4.238, 1.002], [0.0, 0.0, 5.008], [0.0, 1.413, 7.011], [1.998, 2.826, 7.011], [1.998, 4.238, 5.008], [0.0, 5.651, 1.002], [0.0, 7.064, 3.005], [1.998, 8.476, 3.005], [1.998, 9.889, 1.002], [0.0, 5.651, 5.008], [0.0, 7.064, 7.011], [1.998, 8.476, 7.011], [1.998, 9.889, 5.008], [3.996, 0.0, 1.002], [3.996, 1.413, 3.005], [5.994, 2.826, 3.005], [5.994, 4.238, 1.002], [3.996, 0.0, 5.008], [3.996, 1.413, 7.011], [5.994, 2.826, 7.011], [5.994, 4.238, 5.008], [3.996, 5.651, 1.002], [3.996, 7.064, 3.005], [5.994, 8.476, 3.005], [5.994, 9.889, 1.002], [3.996, 5.651, 5.008], [3.996, 7.064, 7.011], [5.994, 8.476, 7.011], [5.994, 9.889, 5.008]]}, "structure_after_relaxing": {"cell_A": [[7.992, 0.0, 0.0], [0.0, 11.302, 0.0], [0.0, 0.0, 8.004]], "symbols": ["In", "P", "In", "P", "Ga", "P", "In", "P", "In", "P", "In", "P", "In", "P", "Ga", "P", "Ga", "P", "In", "P", "Ga", "P", "Ga", "P", "In", "P", "Ga", "P", "Ga", "P", "Ga", "P"], "positions_A": [[-0.034, -0.052, 0.963], [0.004, 1.292, 3.111], [2.038, 2.772, 3.045], [1.992, 4.236, 1.005], [-0.038, -0.046, 5.039], [-0.107, 1.411, 6.891], [2.032, 2.777, 6.965], [2.108, 4.362, 5.004], [-0.043, 5.706, 0.96], [-0.111, 7.183, 2.998], [2.033, 8.532, 3.037], [2.107, 9.89, 0.893], [-0.036, 5.712, 5.039], [0.004, 7.296, 7.003], [2.037, 8.543, 6.969], [1.996, 9.996, 5.111], [4.033, -0.064, 0.965], [3.998, 1.182, 2.999], [5.959, 2.768, 3.039], [5.992, 4.115, 0.892], [4.028, -0.055, 5.034], [4.101, 1.298, 7.0], [5.955, 2.768, 6.967], [5.886, 4.238, 5.113], [4.032, 5.7, 0.965], [4.105, 7.064, 3.107], [5.954, 8.52, 3.036], [5.887, 9.783, 1.002], [4.037, 5.708, 5.039], [4.0, 7.175, 6.898], [5.961, 8.532, 6.974], [5.989, 9.887, 5.006]]}}, "second_layer": {"material": "Si0.125Ge0.875", "cell": "one special quasirandom structure of 32 atoms", "unstrained_a_by_Vegards_law_A": 5.623, "mean_strain_in_plane_percent": 0.5, "strain_along_growth_axis_percent": -0.26, "mean_tensile_stress_in_plane_GPa": 1.0, "mean_bond_lengths_A": {"Ge–Ge": 2.451, "Si–Ge": 2.413, "Si–Si": 2.372}, "band_gap_eV": {"HSE06": 0.834, "HSE06 with spin–orbit coupling": 0.764}, "HSE06_valleys_above_conduction_edge_eV": {"L": [0.02, 0.0, 0.09, 0.09], "Δ": [0.17, 0.16, 0.19], "X": [0.32, 0.29, 0.28], "Γ": [0.3]}, "splitting_of_top_two_valence_bands_from_its_parents_under_this_strain_eV": 0.042, "small_cells_own_highest_level_above_the_valence_edge_eV": 0.005, "structure_before_relaxing": {"cell_A": [[7.992, 0.0, 0.0], [0.0, 11.302, 0.0], [0.0, 0.0, 7.928]], "symbols": ["Si", "Si", "Ge", "Ge", "Ge", "Ge", "Ge", "Si", "Ge", "Ge", "Ge", "Ge", "Ge", "Ge", "Ge", "Si", "Ge", "Ge", "Ge", "Ge", "Ge", "Ge", "Ge", "Ge", "Ge", "Ge", "Ge", "Ge", "Ge", "Ge", "Ge", "Ge"], "positions_A": [[0.0, 0.0, 0.991], [0.0, 1.413, 2.973], [1.998, 2.826, 2.973], [1.998, 4.238, 0.991], [0.0, 0.0, 4.955], [0.0, 1.413, 6.937], [1.998, 2.826, 6.937], [1.998, 4.238, 4.955], [0.0, 5.651, 0.991], [0.0, 7.064, 2.973], [1.998, 8.476, 2.973], [1.998, 9.889, 0.991], [0.0, 5.651, 4.955], [0.0, 7.064, 6.937], [1.998, 8.476, 6.937], [1.998, 9.889, 4.955], [3.996, 0.0, 0.991], [3.996, 1.413, 2.973], [5.994, 2.826, 2.973], [5.994, 4.238, 0.991], [3.996, 0.0, 4.955], [3.996, 1.413, 6.937], [5.994, 2.826, 6.937], [5.994, 4.238, 4.955], [3.996, 5.651, 0.991], [3.996, 7.064, 2.973], [5.994, 8.476, 2.973], [5.994, 9.889, 0.991], [3.996, 5.651, 4.955], [3.996, 7.064, 6.937], [5.994, 8.476, 6.937], [5.994, 9.889, 4.955]]}, "structure_after_relaxing": {"cell_A": [[7.992, 0.0, 0.0], [0.0, 11.302, 0.0], [0.0, 0.0, 7.932]], "symbols": ["Si", "Si", "Ge", "Ge", "Ge", "Ge", "Ge", "Si", "Ge", "Ge", "Ge", "Ge", "Ge", "Ge", "Ge", "Si", "Ge", "Ge", "Ge", "Ge", "Ge", "Ge", "Ge", "Ge", "Ge", "Ge", "Ge", "Ge", "Ge", "Ge", "Ge", "Ge"], "positions_A": [[0.005, 0.027, 1.018], [0.009, 1.393, 2.957], [1.965, 2.816, 2.997], [1.994, 4.235, 0.996], [0.028, -0.003, 4.93], [0.009, 1.392, 6.958], [1.992, 2.84, 6.916], [1.99, 4.227, 4.952], [0.005, 5.655, 0.992], [0.009, 7.067, 2.983], [1.994, 8.504, 2.998], [1.966, 9.922, 0.996], [0.029, 5.625, 4.957], [0.01, 7.067, 6.932], [1.99, 8.51, 6.918], [1.993, 9.898, 4.954], [3.991, 0.004, 0.992], [3.987, 1.416, 2.982], [6.025, 2.786, 2.975], [5.998, 4.234, 0.996], [3.968, -0.025, 4.957], [3.986, 1.416, 6.932], [5.999, 2.809, 6.939], [6.003, 4.227, 4.953], [3.991, 5.649, 0.995], [3.987, 7.072, 2.979], [5.998, 8.474, 2.975], [6.025, 9.921, 0.996], [3.968, 5.619, 4.953], [3.987, 7.073, 6.936], [6.003, 8.48, 6.941], [5.998, 9.898, 4.954]]}}, "superlattice_before_relaxing": {"cell_A": [[7.992, 0.0, 0.0], [0.0, 11.302, 0.0], [0.0, 0.0, 31.872]], "symbols": ["In", "P", "In", "P", "Ga", "P", "In", "P", "In", "P", "In", "P", "In", "P", "Ga", "P", "Ga", "P", "In", "P", "Ga", "P", "Ga", "P", "In", "P", "Ga", "P", "Ga", "P", "Ga", "P", "In", "P", "In", "P", "Ga", "P", "In", "P", "In", "P", "In", "P", "In", "P", "Ga", "P", "Ga", "P", "In", "P", "Ga", "P", "Ga", "P", "In", "P", "Ga", "P", "Ga", "P", "Ga", "P", "Si", "Si", "Ge", "Ge", "Ge", "Ge", "Ge", "Si", "Ge", "Ge", "Ge", "Ge", "Ge", "Ge", "Ge", "Si", "Ge", "Ge", "Ge", "Ge", "Ge", "Ge", "Ge", "Ge", "Ge", "Ge", "Ge", "Ge", "Ge", "Ge", "Ge", "Ge", "Si", "Si", "Ge", "Ge", "Ge", "Ge", "Ge", "Si", "Ge", "Ge", "Ge", "Ge", "Ge", "Ge", "Ge", "Si", "Ge", "Ge", "Ge", "Ge", "Ge", "Ge", "Ge", "Ge", "Ge", "Ge", "Ge", "Ge", "Ge", "Ge", "Ge", "Ge"], "positions_A": [[7.958, 11.25, 0.963], [0.004, 1.292, 3.111], [2.038, 2.772, 3.045], [1.992, 4.236, 1.005], [7.954, 11.256, 5.039], [7.884, 1.411, 6.891], [2.032, 2.777, 6.965], [2.108, 4.362, 5.004], [7.949, 5.706, 0.96], [7.881, 7.183, 2.998], [2.033, 8.532, 3.037], [2.107, 9.89, 0.893], [7.956, 5.712, 5.039], [0.004, 7.296, 7.003], [2.037, 8.543, 6.969], [1.996, 9.996, 5.111], [4.033, 11.238, 0.965], [3.998, 1.182, 2.999], [5.959, 2.768, 3.039], [5.992, 4.115, 0.892], [4.028, 11.247, 5.034], [4.101, 1.298, 7.0], [5.955, 2.768, 6.967], [5.886, 4.238, 5.113], [4.032, 5.7, 0.965], [4.105, 7.064, 3.107], [5.954, 8.52, 3.036], [5.887, 9.783, 1.002], [4.037, 5.708, 5.039], [4.0, 7.175, 6.898], [5.961, 8.532, 6.974], [5.989, 9.887, 5.006], [7.958, 11.25, 8.968], [0.004, 1.292, 11.115], [2.038, 2.772, 11.049], [1.992, 4.236, 9.009], [7.954, 11.256, 13.043], [7.884, 1.411, 14.895], [2.032, 2.777, 14.97], [2.108, 4.362, 13.008], [7.949, 5.706, 8.965], [7.881, 7.183, 11.002], [2.033, 8.532, 11.041], [2.107, 9.89, 8.898], [7.956, 5.712, 13.043], [0.004, 7.296, 15.007], [2.037, 8.543, 14.973], [1.996, 9.996, 13.116], [4.033, 11.238, 8.969], [3.998, 1.182, 11.003], [5.959, 2.768, 11.044], [5.992, 4.115, 8.896], [4.028, 11.247, 13.038], [4.101, 1.298, 15.005], [5.955, 2.768, 14.971], [5.886, 4.238, 13.118], [4.032, 5.7, 8.969], [4.105, 7.064, 11.112], [5.954, 8.52, 11.04], [5.887, 9.783, 9.007], [4.037, 5.708, 13.043], [4.0, 7.175, 14.902], [5.961, 8.532, 14.978], [5.989, 9.887, 13.01], [0.005, 0.027, 17.026], [0.009, 1.393, 18.965], [1.965, 2.816, 19.005], [1.994, 4.235, 17.004], [0.028, 11.299, 20.938], [0.009, 1.392, 22.967], [1.992, 2.84, 22.925], [1.99, 4.227, 20.96], [0.005, 5.655, 17.0], [0.009, 7.067, 18.992], [1.994, 8.504, 19.006], [1.966, 9.922, 17.005], [0.029, 5.625, 20.966], [0.01, 7.067, 22.94], [1.99, 8.51, 22.927], [1.993, 9.898, 20.962], [3.991, 0.004, 17.001], [3.987, 1.416, 18.991], [6.025, 2.786, 18.983], [5.998, 4.234, 17.004], [3.968, 11.277, 20.965], [3.986, 1.416, 22.941], [5.999, 2.809, 22.948], [6.003, 4.227, 20.961], [3.991, 5.649, 17.004], [3.987, 7.072, 18.987], [5.998, 8.474, 18.984], [6.025, 9.921, 17.005], [3.968, 5.619, 20.961], [3.987, 7.073, 22.944], [6.003, 8.48, 22.949], [5.998, 9.898, 20.963], [0.005, 0.027, 24.958], [0.009, 1.393, 26.897], [1.965, 2.816, 26.937], [1.994, 4.235, 24.936], [0.028, 11.299, 28.87], [0.009, 1.392, 30.899], [1.992, 2.84, 30.857], [1.99, 4.227, 28.892], [0.005, 5.655, 24.932], [0.009, 7.067, 26.923], [1.994, 8.504, 26.938], [1.966, 9.922, 24.936], [0.029, 5.625, 28.897], [0.01, 7.067, 30.872], [1.99, 8.51, 30.858], [1.993, 9.898, 28.894], [3.991, 0.004, 24.932], [3.987, 1.416, 26.922], [6.025, 2.786, 26.915], [5.998, 4.234, 24.936], [3.968, 11.277, 28.897], [3.986, 1.416, 30.872], [5.999, 2.809, 30.879], [6.003, 4.227, 28.893], [3.991, 5.649, 24.935], [3.987, 7.072, 26.919], [5.998, 8.474, 26.915], [6.025, 9.921, 24.937], [3.968, 5.619, 28.893], [3.987, 7.073, 30.876], [6.003, 8.48, 30.881], [5.998, 9.898, 28.894]]}, "superlattice_after_relaxing": {"cell_A": [[7.992, 0.0, 0.0], [0.0, 11.302, 0.0], [0.0, 0.0, 31.872]], "symbols": ["In", "P", "In", "P", "Ga", "P", "In", "P", "In", "P", "In", "P", "In", "P", "Ga", "P", "Ga", "P", "In", "P", "Ga", "P", "Ga", "P", "In", "P", "Ga", "P", "Ga", "P", "Ga", "P", "In", "P", "In", "P", "Ga", "P", "In", "P", "In", "P", "In", "P", "In", "P", "Ga", "P", "Ga", "P", "In", "P", "Ga", "P", "Ga", "P", "In", "P", "Ga", "P", "Ga", "P", "Ga", "P", "Si", "Si", "Ge", "Ge", "Ge", "Ge", "Ge", "Si", "Ge", "Ge", "Ge", "Ge", "Ge", "Ge", "Ge", "Si", "Ge", "Ge", "Ge", "Ge", "Ge", "Ge", "Ge", "Ge", "Ge", "Ge", "Ge", "Ge", "Ge", "Ge", "Ge", "Ge", "Si", "Si", "Ge", "Ge", "Ge", "Ge", "Ge", "Si", "Ge", "Ge", "Ge", "Ge", "Ge", "Ge", "Ge", "Si", "Ge", "Ge", "Ge", "Ge", "Ge", "Ge", "Ge", "Ge", "Ge", "Ge", "Ge", "Ge", "Ge", "Ge", "Ge", "Ge"], "positions_A": [[7.969, 11.216, 0.989], [-0.0, 1.161, 3.189], [2.038, 2.621, 3.029], [1.998, 4.081, 0.959], [7.953, 11.119, 5.105], [7.883, 1.278, 6.953], [2.028, 2.65, 6.96], [2.107, 4.23, 4.985], [7.975, 5.608, 0.966], [7.881, 7.048, 3.033], [2.028, 8.392, 3.054], [2.093, 9.804, 0.925], [7.954, 5.577, 5.074], [0.004, 7.152, 7.043], [2.032, 8.407, 6.997], [1.994, 9.856, 5.138], [4.011, 11.186, 1.0], [3.997, 1.041, 3.074], [5.954, 2.626, 3.074], [5.992, 4.047, 0.964], [4.025, 11.106, 5.092], [4.096, 1.171, 7.038], [5.952, 2.636, 6.994], [5.882, 4.108, 5.142], [4.01, 5.617, 1.001], [4.1, 6.935, 3.166], [5.954, 8.39, 3.06], [5.893, 9.728, 1.05], [4.033, 5.582, 5.094], [3.997, 7.04, 6.956], [5.965, 8.392, 6.999], [5.989, 9.75, 5.038], [7.961, 11.129, 9.041], [0.005, 1.166, 11.203], [2.045, 2.638, 11.057], [1.992, 4.099, 9.015], [7.958, 11.106, 13.125], [7.894, 1.275, 15.013], [2.014, 2.734, 15.022], [2.11, 4.24, 13.001], [7.951, 5.571, 9.011], [7.882, 7.056, 11.047], [2.034, 8.401, 11.061], [2.104, 9.76, 8.922], [7.961, 5.575, 13.083], [0.001, 7.129, 15.084], [2.011, 8.449, 15.057], [2.0, 9.843, 13.147], [4.033, 11.102, 8.994], [4.0, 1.044, 11.023], [5.956, 2.636, 11.058], [5.99, 3.985, 8.921], [4.031, 11.105, 13.051], [4.093, 1.268, 14.943], [5.974, 2.721, 15.027], [5.895, 4.11, 13.119], [4.028, 5.567, 9.031], [4.108, 6.94, 11.173], [5.957, 8.394, 11.045], [5.892, 9.655, 9.021], [4.04, 5.585, 13.115], [4.002, 7.061, 15.002], [5.987, 8.452, 15.015], [5.993, 9.739, 13.012], [-0.015, 0.097, 16.972], [0.008, 1.524, 18.891], [1.96, 2.962, 19.008], [1.989, 4.37, 17.018], [0.031, 11.434, 20.874], [0.011, 1.523, 22.91], [1.994, 2.97, 22.923], [1.99, 4.35, 20.965], [-0.019, 5.761, 16.994], [0.001, 7.202, 18.968], [1.99, 8.642, 18.986], [1.962, 9.995, 16.949], [0.03, 5.749, 20.932], [0.008, 7.205, 22.896], [1.99, 8.647, 22.901], [1.993, 10.03, 20.937], [4.009, 0.055, 16.963], [3.986, 1.56, 18.914], [6.029, 2.926, 18.954], [5.997, 4.286, 16.922], [3.964, 11.416, 20.905], [3.986, 1.544, 22.9], [5.999, 2.938, 22.923], [6.002, 4.354, 20.938], [4.011, 5.747, 16.971], [3.991, 7.212, 18.936], [5.997, 8.609, 18.977], [6.029, 9.967, 16.95], [3.966, 5.744, 20.906], [3.987, 7.207, 22.886], [6.001, 8.619, 22.93], [5.997, 10.041, 20.943], [0.005, 0.159, 24.899], [0.008, 1.53, 26.826], [1.963, 2.951, 26.924], [1.995, 4.373, 24.924], [0.03, 11.443, 28.787], [0.01, 1.507, 30.806], [2.022, 2.895, 30.815], [1.999, 4.359, 28.885], [0.004, 5.791, 24.883], [0.01, 7.188, 26.878], [1.992, 8.63, 26.915], [1.965, 10.055, 24.914], [0.031, 5.762, 28.856], [0.015, 7.204, 30.817], [2.015, 8.606, 30.777], [1.997, 10.053, 28.854], [3.993, 0.136, 24.902], [3.99, 1.558, 26.892], [6.03, 2.925, 26.897], [5.999, 4.368, 24.91], [3.968, 11.424, 28.87], [3.993, 1.427, 30.936], [5.976, 2.858, 30.823], [5.995, 4.368, 28.885], [3.994, 5.786, 24.877], [3.99, 7.208, 26.856], [6.003, 8.603, 26.922], [6.028, 10.051, 24.931], [3.967, 5.752, 28.814], [3.982, 7.164, 30.796], [5.978, 8.566, 30.854], [5.998, 10.054, 28.9]]}, "run_times": ["r²SCAN+rVV10 relaxation of a strained layer in VASP, 2 runs (32 atoms): 1,294 to 2,662 s each on 16 vCPUs (AMD EPYC, Intel Xeon).", "r²SCAN and HSE06 levels of a strained layer in VASP, 2 runs (32 atoms): 1,240 to 2,656 s each on 16 vCPUs (AMD EPYC, Intel Xeon).", "r²SCAN levels of a strained layer, without and with spin–orbit coupling, in VASP, 2 runs (32 atoms): 736 to 1,233 s each on 16 vCPUs (AMD EPYC).", "r²SCAN relaxation of the superlattice in VASP (128 atoms): 4,162 s on 60 vCPUs (Intel Xeon)."]}